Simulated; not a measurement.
{"formula": "MnRhTaO6", "space_group": "P4_2nm", "property": "refractive index and optical absorption", "method": {"name": "r²SCAN+U by independent particles, moved to HSE06's gap, without excitons, local fields, phonons or spin–orbit coupling", "program": "dft", "known_error": "We have no test on magnets, and in our tests on 54 other crystals with direct gaps over 1.2 eV, it missed the refractive index measured below the gap by 3% on average."}, "notes": ["The onsets share the error of HSE06's gap. In our tests on 44 magnetic insulators of 3d metals, HSE06 missed the measured gap, mostly an edge of absorption, by 0.7 eV on average, and was usually too wide.", "The remaining notes are on the crystal's structure and ground state.", "In our tests on oxides, the gap in r²SCAN with a U missed measured ones by 0.5 eV on average, and was about as often too wide as too narrow.", "r²SCAN+U can choose the wrong magnetic order, or give one to a crystal that really has none."], "caution": "Some of these results are doubtful; see the notes after them.", "values": {"refractive_index_at_long_wavelengths": 2.65, "electronic_permittivity": 7.04, "refractive_index_at_589_nm": 2.93, "refractive_index_at_589_nm_by_polarisation": {"across c": 2.9, "along c": 2.99}, "birefringence_at_long_wavelengths": 0.109, "birefringence_at_589_nm": 0.1, "abbe_number": null, "onset_of_direct_absorption_at_1_per_μm_eV": 2.43, "onset_above_band_gap_eV": 0.28, "onset_of_direct_absorption_at_10_per_μm_eV": 2.71, "direct_absorption_at_589_nm_per_μm": 0, "efficiency_of_an_ideal_solar_cell_0.5_μm_thick_by_direct_absorption_percent": 12.2}, "structure": {"cell": {"a": 4.61, "c": 8.92}, "sites": [["Mn", "2a", 0, 0, 0], ["Rh", "2a", 0, 0, 0.3366], ["Ta", "2a", 0, 0, 0.6613], ["O", "4c", 0.1928, 0.1928, 0.1602], ["O", "4c", 0.1896, 0.1896, 0.8365], ["O", "4c", 0.2099, 0.2099, 0.5064]], "relaxed_in": "r²SCAN+U (U = 1.7 eV on Mn)", "starting_structure": "a calculated one from the Alexandria database"}, "ground_state": {"method": "r²SCAN+U", "program": "dft", "energy_above_hull_meV_per_atom": 22, "magnetic_order": "antiferromagnetic"}, "notes_on_the_results": {"notes": ["Every transition is moved up by 1.30 eV, which makes the least direct gap 2.32 eV, as in HSE06. The band gap in HSE06 is 2.15 eV, and without phonons nothing is absorbed between the two.", "The transition across r²SCAN+U's least direct gap is forbidden or nearly so: its Kane energy 2|p|²/m is under 0.01 eV. The first transition at that point whose mean Kane energy is 1 eV or more lies 1.63 eV higher.", "The polarisations' onsets lie close together: their spread, from where one reaches 1 per μm to where all do, is 0.03 eV.", "Up to 9 eV, the mean ε₂, smoothed by 0.1 eV, has peaks of 5.9 at 3.4 eV and 9.2 at 5.9 eV.", "The mean index rises by 0.4438 from 656 to 486 nm, for an Abbe number of 4.3, which doesn't count, since the crystal absorbs at or near those wavelengths.", "Sunlight (AM1.5G) offers 11.5 mA/cm² above the band gap of 2.15 eV, of which a film 500 nm thick on a mirror, with no reflection at its front, absorbs 7.2 by direct transitions. With only the radiative loss of a perfect absorber with that gap, a film's efficiency would be 12.2%. That is as uncertain as the absorption near the edge.", "The shift exceeds the gap that it corrects, so the strength of the absorption near the edge is uncertain. Where that absorption is strong, the index is uncertain too, even at long wavelengths. In a magnet one shift for all transitions is crude, and those within an ion's own shell, which colour many such crystals, are missing.", "The order of its spins splits polarisations that the given structure makes alike, so the spread of the onsets is unsure, and the birefringence may owe something to that order."]}, "run_times": {"this_property": ["HSE06 single point with band energies (36 atoms, 45 k-points, bands at 10 k-points, spin-polarised): 2.6 min on 32 vCPUs (AMD EPYC).", "r²SCAN+U single point with independent-particle optics (36 atoms, 96 k-points, 312 bands, k·p interpolation between the k-points, spin-polarised): 4.5 min on 16 vCPUs (AMD EPYC).", "r²SCAN+U single point with independent-particle optics (36 atoms, 96 k-points, 1 k-point for the optics, 104 empty bands, spin-polarised): 1.7 min on 16 vCPUs (AMD EPYC).", "Together these used 3.0 vCPU-hours."]}}